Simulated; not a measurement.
{"formula": "La2Rh5B4", "space_group": "Fmmm", "property": "surface energy and work function", "of": {"face": "(1 1 1)", "termination": "half a plane of Rh, with La at 0.64 Å beneath it as cut"}, "method": {"name": "r²SCAN on a slab", "program": "dft", "known_error": "In our r²SCAN tests, work functions were 0.2 eV too low on average and up to 0.7 (37 faces of 16 crystals), and five elements' mean surface energies within 21% of measurement; compounds' are untested."}, "notes": ["The surface stress is rough: in our test on one face of a metal, it went from 0.8 to 1.9 N/m with the mesh and the thickness.", "The cut leaves half of one plane on each side, and a face that ends in a whole plane can have very different values.", "The slab is bare and stoichiometric. A learned potential (PET-OMat) chose its cut and starting positions, from which r²SCAN relaxed it. A reconstruction may have been missed, and no other thickness was tried."], "structure": {"cell": {"a": 5.52, "b": 10.048, "c": 11.31}, "sites": [["La", "8i", 0, 0, 0.3571], ["Rh", "4a", 0, 0, 0], ["Rh", "8e", 0.25, 0.25, 0], ["Rh", "8f", 0.25, 0.25, 0.25], ["B", "16m", 0, 0.1626, 0.1293]], "relaxed_in": "r²SCAN", "starting_structure": "a measured one from the Crystallography Open Database", "slab": {"atoms": 66, "thickness_A": 13.3, "surface_cell": {"a": 7.56, "b": 9.36, "gamma": 95.5}}}, "values": {"surface_energy_J_per_m2": 1.8, "work_function_eV": 3.15, "tensile_surface_stress_averaged_over_directions_N_per_m": 2.0, "outer_atoms_move_out_from_slab_middle_A": {"Rh": -0.16}}, "ground_state": {"method": "r²SCAN", "program": "dft", "energy_above_hull_meV_per_atom": 0, "magnetic_order": "none"}, "notes_on_the_results": {"notes": ["The cut breaks 22.7 La–Rh (3.11 to 3.29 Å), 11.3 La–B (3.21 Å), 11.3 Rh–B (2.13 to 2.19 Å), 11.3 Rh–Rh (2.76 to 2.87 Å) and 5.7 La–La (3.23 to 3.67 Å) bonds per nm², besides 5.7 La–B (3.39 Å) contacts, for the two new faces together.", "Another cut of this face gives 1.8 J/m², as the mean of its two sides."]}, "run_times": {"this_property": ["The learned potential PET-OMat, first guess at the structure, which DFT may not use (11 atoms): 11 s on 4 vCPUs (AMD EPYC).", "The learned potential PET-OMat, screening and relaxations of candidate slabs, 3 runs (at most 112 atoms): from 48 s (1 face) to 5.8 min (13 faces) on 16 vCPUs, summing to 8.0 min.", "r²SCAN relaxation in a fixed cell, 6 runs (cell with vacuum): from 21 s (22 atoms, 49 k-points, 5 steps) to 2.5 min (66 atoms, 24 k-points, 6 steps) on 16 vCPUs (AMD EPYC), summing to 8.3 min.", "r²SCAN single point, 11 runs: from 19 s (11 atoms, 1,200 k-points) to 2.8 min (66 atoms, 54 k-points, cell with vacuum) on 16 vCPUs (AMD EPYC), summing to 13 min.", "Together these used 7.7 vCPU-hours.", "These runs were for 6 cuts of its faces together."]}}